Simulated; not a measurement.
{"formula": "LaMnTeO6", "space_group": "C2/c", "property": "surface energy and band edges", "of": {"face": "(1 1 0)", "termination": "Mn (out of MnTe), with half a plane of O at 0.19 Å, half a plane of O at 1.38 Å, Te (out of MnTe) at 1.54 Å and O at 2.91 Å beneath it as cut"}, "method": {"name": "r²SCAN+U (U = 1.7 eV on Mn) on a slab", "program": "dft"}, "notes": ["The cut isn't flat, but goes round some atoms.", "The cut breaks 7.5 La–O (2.47 to 2.48 Å) and 7.5 Mn–O (1.96 to 2.19 Å) bonds per nm², for the two new faces together.", "In the slab, the orbitals that have a U started from the crystal's own filling. The free atoms were slightly shaken. The outer ions' other fillings weren't searched, and one may lie lower.", "The slab is bare and stoichiometric. A learned potential (PET-OMat) chose its cut and starting positions, from which r²SCAN+U relaxed it.", "The values leave out spin–orbit coupling.", "The remaining notes are on the crystal's structure and ground state.", "In our tests on oxides, the gap in r²SCAN with a U missed measured ones by 0.5 eV on average, and was about as often too wide as too narrow.", "r²SCAN+U can choose the wrong magnetic order, or give one to a crystal that really has none.", "With a U, an order of the d orbitals can distort a crystal far more than it really does."], "caution": "Some of these results are doubtful; see the notes after them.", "structure": {"cell": {"a": 5.342, "b": 8.825, "c": 10.396, "beta": 91.5}, "sites": [["La", "4a", 0, 0, 0], ["Mn", "4e", 0, 0.3284, 0.25], ["Te", "4e", 0, 0.6646, 0.25], ["O", "8f", 0.1253, 0.4956, 0.3534], ["O", "8f", 0.1617, 0.1962, 0.8628], ["O", "8f", 0.1936, 0.1766, 0.3478]], "relaxed_in": "r²SCAN+U (U = 1.7 eV on Mn)", "starting_structure": "a calculated one from the Open Quantum Materials Database", "slab": {"atoms": 54, "thickness_A": 13.7, "surface_cell": {"a": 5.16, "b": 10.4, "gamma": 89.2}}}, "values": {"surface_energy_J_per_m2": null, "ionisation_energy_eV": null, "electron_affinity_eV": null}, "ground_state": {"method": "r²SCAN+U", "program": "dft", "energy_above_hull_meV_per_atom": 0, "magnetic_order": "ferromagnetic", "kind_of_order_is_decided_in_this_method": false}, "notes_on_the_results": {"notes": ["The slab, or the cell that it's set against, may not have kept the crystal's state of spins and orbitals. So its figures are unreliable, and none is given as a value.", "The remaining notes are on the crystal's structure and ground state.", "The crystal's relaxation began in space group P-31c with 18 atoms in the primitive cell, and didn't keep that symmetry.", "The magnetic order is undecided, since the lowest states are too close to rank with confidence.", "The gap depends on the order: in r²SCAN+U and on the same k-points, another state, with opposed spins and no net moment, has a gap that is 0.16 eV wider."], "on_the_method": {"known_error": "None applies, since it gives no value."}}, "run_times": {"this_property": ["The learned potential PET-OMat, first guess at the structure, which DFT may not use (18 atoms): 10 s on 4 vCPUs (AMD EPYC).", "The learned potential PET-OMat, screening and relaxations of candidate slabs, 4 runs: from 77 s (at most 96 atoms, 1 face) to 8.6 min (at most 96 atoms, 14 faces) on 16 vCPUs (AMD EPYC), summing to 16 min.", "r²SCAN+U relaxation in a fixed cell, 8 runs (spin-polarised): from 31 s (18 atoms, 48 k-points, 7 steps) to 4.5 min (108 atoms, 6 k-points, cell with vacuum, 7 steps) on 16 vCPUs (AMD EPYC), summing to 17 min.", "r²SCAN+U single point, 9 runs (spin-polarised): from 10 s (18 atoms, 64 k-points) to 2.5 min (108 atoms, 8 k-points, cell with vacuum) on 16 vCPUs (AMD EPYC), summing to 8.3 min.", "r²SCAN+U single point (18 atoms, 48 k-points, spin-polarised): 35 s on 4 vCPUs (AMD EPYC).", "r²SCAN+U single point with band energies, 2 runs (spin-polarised, cell with vacuum): 4.8 min (72 atoms, 12 k-points, bands at 29 k-points) and 7.5 min (108 atoms, 8 k-points, bands at 22 k-points) on 16 vCPUs (AMD EPYC).", "r²SCAN+U single point with band energies (18 atoms, 30 k-points, bands at 1 k-point, spin-polarised): 16 s on 4 vCPUs (AMD EPYC).", "HSE06 single point with band energies (18 atoms, 30 k-points, bands at 3 k-points, spin-polarised): 41 s on 16 vCPUs (AMD EPYC).", "HSE06 single point, 2 runs (spin-polarised, cell with vacuum): 50 min (36 atoms, 6 k-points) and 72 min (72 atoms, 3 k-points) on 16 vCPUs (AMD EPYC).", "Together these used 47 vCPU-hours.", "These runs were for 3 cuts of its faces together."]}}